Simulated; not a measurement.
{"subject": "Segregation of Sb in place of Si to the (103)[010] symmetric tilt boundary of WSi2 (C11b)", "series": ["Guests in place of Si at the (103)[010] symmetric tilt boundary of WSi2 (C11b), in which the guest changes", "Sb in place of Si at the grain boundaries of WSi2 (C11b), in which the boundary changes"], "method": "Plane-wave PAW r²SCAN, at a cutoff of 330 eV, with no spin–orbit coupling, zero-point energy or entropy. The periodic cell has 210 sites and one guest for every 1.00 nm² of the boundary, 10.1 Å from its images. Its size is fixed, and its second boundary, whose atoms are held, is 14.2 Å away. The learned potential PET-MAD proposed forms at the boundary from 36 starts. r²SCAN relaxed 4 of those forms, mostly the likeliest to be lowest. The perfect crystal, in a cell of 81 sites, was searched likewise. Throughout, the perfect crystal included, the guest replaces one Si atom. It may prefer another sort of site, which isn't compared here. A guest beside a vacancy wasn't tried, and a large one may lie lower there. Relaxations ran to 0.015 eV/Å, looser than the program's default, on 4 k-points with a Gaussian smearing of 0.25 eV. Each energy is a single point on 19 k-points, at a smearing of 0.15 eV, with a search for lower electronic states, extrapolated to no smearing. In those the program solves a few k-points and interpolates to the rest, which isn't its default, and the search's trials take a coarser mesh. The other cells' meshes are about as dense. The other methods are such single points on r²SCAN's lowest structures, scaled to their own volume of WSi2: PBEsol (330 eV, lengths × 0.9988) and RPBE (330 eV, lengths × 1.011). Neighbours are an element's atoms up to 1.25 times as far as its nearest. A segregation energy is a form's energy less that of the guest's lowest form in the perfect crystal, so a negative one means that the boundary binds it. The perfect crystal's lowest form was also relaxed in r²SCAN in a cell of 432 sites. That changes its lowest energy by -0.06 eV in r²SCAN, -0.04 eV in PBEsol and -0.04 eV in RPBE, and the segregation energies count from there. Whether the guest would dissolve or precipitate isn't tested.", "known_errors": "In our tests on 6 cases in conducting compounds, twice the area moved the lowest segregation energy by 0.03 eV on average (3% of the mean size, and at most 0.05 eV), and the change in the work of separation by 0.02 eV on average (2% of the mean size, and at most 0.03 eV). Harder searches on other potentials found a form over 0.05 eV lower, in the bulk or at the boundary, in 1 of 20 random cases, and on the faces in 1 of 20. The wider cells were of NiAl, RuAl and TiN, the searches were in those, ZrN and TaN, and neither had a silicide or an antisite. In MoSi2 and WSi2 a defect's energy can converge slowly with the cell's size. So a weak binding's sign may differ at a lower coverage. ", "lab_check": "Too few measurements could be compared to pass or fail our segregation energies in conducting compounds. Against the only one, a loosely measured free energy in NiAl, r²SCAN bound the guest too strongly, by 438% of the measured size.", "clean_boundary": {"method": "r²SCAN", "crystal": "C11b", "disorientation_deg": 78.16, "energy_J_m2": 0.89, "excess_volume_A": 0.03, "work_of_separation_J_m2": 4.23, "roomiest_hole_radius_A": 1.75, "roomiest_hole_radius_in_the_bulk_A": 1.74, "repeat_in_coincidence_cells": 1, "found_by": "A search of 1,704 trials on interatomic potentials, ranked by the learned PET-MAD, varied the grains' slide, the boundary's number of atoms and its repeat, at the crystal's composition. r²SCAN relaxed the lowest candidates, and this is the lowest of those that ended soundly, or the simplest that ties with it."}, "in_the_perfect_crystal": [{"form": "in place of Si", "r²SCAN": {"site_without_the_guest": {"neighbours": "9 Si at a mean 2.88 Å and 5 W at a mean 2.61 Å", "Voronoi_volume_A3": 13.4}, "guest_to_neighbours_A": {"W": [2.64, 2.68, 2.68, 2.68, 2.68], "Si": [2.69, 2.71, 2.71, 2.71, 2.71, 3.23, 3.23, 3.23, 3.23]}, "guest_Voronoi_volume_A3": 14.5, "largest_move_of_the_host_A": 0.1, "guest_Bader_charge_e": -0.04}}], "at_the_boundary": [{"form": "in place of Si, on the plane", "such_places_per_nm2": 5.02, "r²SCAN": {"site_without_the_guest": {"neighbours": "4 W at a mean 2.62 Å and 10 Si at a mean 2.86 Å", "Voronoi_volume_A3": 13.6}, "guest_to_neighbours_A": {"W": [2.69, 2.69, 2.7, 2.7], "Si": [2.72, 2.72, 2.73, 2.73, 2.73, 2.73, 3.21, 3.21, 3.24, 3.24]}, "guest_Voronoi_volume_A3": 14.8, "largest_move_of_the_host_A": 0.12, "guest_Bader_charge_e": -0.07, "segregation_energy_eV": -0.38}}, {"form": "in place of Si, 2.0 Å from the plane", "such_places_per_nm2": 10.05, "r²SCAN": {"site_without_the_guest": {"neighbours": "9 Si at a mean 2.88 Å and 5 W at a mean 2.61 Å", "Voronoi_volume_A3": 13.5}, "guest_to_neighbours_A": {"W": [2.66, 2.69, 2.69, 2.69, 2.69], "Si": [2.72, 2.72, 2.72, 2.72, 2.72, 3.22, 3.22, 3.23, 3.23]}, "guest_Voronoi_volume_A3": 14.7, "largest_move_of_the_host_A": 0.13, "guest_Bader_charge_e": -0.04, "segregation_energy_eV": -0.03}}, {"form": "in place of Si, 2.0 Å from the plane", "such_places_per_nm2": 10.05, "r²SCAN": {"site_without_the_guest": {"neighbours": "9 Si at a mean 2.89 Å and 5 W at a mean 2.62 Å", "Voronoi_volume_A3": 13.5}, "guest_to_neighbours_A": {"W": [2.66, 2.68, 2.68, 2.7, 2.7], "Si": [2.71, 2.71, 2.72, 2.72, 2.72, 3.22, 3.22, 3.24, 3.25]}, "guest_Voronoi_volume_A3": 14.7, "largest_move_of_the_host_A": 0.12, "guest_Bader_charge_e": -0.03, "segregation_energy_eV": 0.02}}, {"form": "in place of Si, on the plane", "such_places_per_nm2": 5.02, "r²SCAN": {"site_without_the_guest": {"neighbours": "6 Si at a mean 2.82 Å and 6 W at a mean 2.62 Å", "Voronoi_volume_A3": 13.5}, "guest_to_neighbours_A": {"Si": [2.67, 2.67, 2.73, 2.73, 3.18, 3.18, 3.22, 3.22], "W": [2.7, 2.7, 2.71, 2.71, 2.71, 2.71]}, "guest_Voronoi_volume_A3": 14.7, "largest_move_of_the_host_A": 0.11, "guest_Bader_charge_e": -0.03, "segregation_energy_eV": 0.11}}], "lowest_form": {"segregation_energy_eV": {"r²SCAN": -0.38, "PBEsol": -0.44, "RPBE": -0.49}, "agreement": "The methods agree on the sign. In r²SCAN, PBEsol and RPBE the boundary binds the guest. They span 0.11 eV, or 22% of the largest."}, "cohesion": {"method": "The cell is parted at the weakest cut that was found for the clean boundary (others may be as weak) by 13 Å of vacuum, with a dipole correction, and relaxed. The change in the work of separation is the guest's energy on the faces less that in its lowest form at the boundary (Rice and Wang's measure), so a positive one strengthens it and a negative one embrittles it. This is ideal brittle parting, with no plasticity, and it matters only as far as the guest gathers there. r²SCAN relaxed 2 of the potential's forms on the faces.", "lab_check": "Too few measurements could be compared to pass or fail our changes to cohesion in conducting compounds. r²SCAN had the right sign for 0 of 2 guests that mechanical tests find to strengthen NiAl's boundaries, or for 2 of 2 with the guest left where the cut finds it. No other compound was checked.", "with_the_guest_in_its_lowest_form_on_or_just_under_either_face": {"form": "in place of Si, 0.6 Å beyond the outermost plane of a face that ends in Si and W", "r²SCAN": {"site_without_the_guest": {"neighbours": "4 W at a mean 2.62 Å and 5 Si at a mean 2.90 Å"}, "guest_off_that_site_A": 0.63, "guest_to_neighbours_A": {"W": [2.74, 2.74, 3.15, 3.16], "Si": [2.92, 2.92, 3.08, 3.28, 3.28]}, "largest_move_of_the_host_A": 0.07, "guest_Bader_charge_e": -0.07, "change_in_work_function_eV": -0.1, "segregation_energy_eV": -2.86}, "change_in_work_of_separation_eV_per_guest": {"r²SCAN": -2.48, "PBEsol": -2.29, "RPBE": -2.29}, "at_this_coverage": {"r²SCAN": {"J_m2": -0.4, "percent_of_the_clean_work": -9.4}}, "agreement": "The methods agree on the sign. In r²SCAN, PBEsol and RPBE it lowers the work of separation of the boundary. They span 0.19 eV, or 8% of the largest."}, "with_the_guest_left_where_that_cut_finds_it": {"form": "in place of Si, 0.6 Å beyond the outermost plane of a face that ends in Si and W", "r²SCAN": {"site_without_the_guest": {"neighbours": "3 W at a mean 2.55 Å and 5 Si at a mean 2.74 Å"}, "guest_off_that_site_A": 0.69, "guest_to_neighbours_A": {"Si": [2.75, 2.75, 3.1, 3.1, 3.34, 3.34], "W": [2.81, 2.81, 3.07]}, "largest_move_of_the_host_A": 0.1, "guest_Bader_charge_e": -0.12, "change_in_work_function_eV": -0.07, "segregation_energy_eV": -2.71}, "change_in_work_of_separation_eV_per_guest": {"r²SCAN": -2.33, "PBEsol": -2.12, "RPBE": -2.14}, "at_this_coverage": {"r²SCAN": {"J_m2": -0.37, "percent_of_the_clean_work": -8.9}}, "agreement": "The methods agree on the sign. In r²SCAN, PBEsol and RPBE it lowers the work of this parting, which isn't the easiest. They span 0.21 eV, or 9% of the largest."}}, "structure": {"about": "The lowest form at the boundary, relaxed in r²SCAN, in Å, from the guest outwards. The boundary is normal to z.", "cell": [[8.029, -6.199, 0.0], [8.029, 6.199, 0.0], [0.0, 0.0, 28.349]], "atoms": "Sb 0.00 0.00 0.00; W -1.64 2.12 0.00; W 1.64 2.13 0.00; W 0.00 -1.66 -2.13; W 0.00 -1.66 2.13; Si 1.67 -2.15 0.00; Si -1.67 -2.15 0.00; Si 1.67 0.45 -2.12; Si 1.67 0.45 2.12; Si -1.67 0.45 2.12; Si -1.67 0.45 -2.12; Si 3.21 0.01 0.00; Si -3.21 0.01 0.00; Si 0.00 2.52 -2.04; Si 0.00 2.52 2.04; W 0.00 -4.12 0.00; Si 0.00 4.12 0.00; W -3.21 -1.63 2.07; W 3.21 -1.63 -2.07; W -3.21 -1.63 -2.07; W 3.21 -1.63 2.07; W 0.00 0.85 4.07; W 0.00 0.85 -4.07; Si 1.60 -3.70 -2.05; Si -1.60 -3.70 -2.05; Si 1.60 -3.70 2.05; Si -1.60 -3.70 2.05; Si 1.61 -1.22 -4.09; Si -1.61 -1.22 4.09; Si -1.61 -1.22 -4.09; Si 1.61 -1.22 4.09; Si 3.22 2.52 -2.04; Si 3.22 2.52 2.04; Si -3.22 2.52 2.04; Si -3.22 2.52 -2.04; Si 4.80 -2.07 0.00; Si -4.80 -2.07 0.00; W 4.81 2.07 0.00; W -4.81 2.07 0.00; Si 4.82 0.42 -2.04; Si 4.82 0.42 2.04; Si -4.82 0.42 2.04; Si -4.82 0.42 -2.04; Si 0.00 -3.30 -4.10; Si 0.00 -3.30 4.10; W -1.61 4.57 2.06; W 1.61 4.57 -2.06; W 1.61 4.57 2.06; W -1.61 4.57 -2.06; Si 1.61 2.91 4.08; Si 1.61 2.91 -4.08; Si -1.61 2.91 4.08; Si -1.61 2.91 -4.08; W -3.22 0.85 4.08; W 3.22 0.85 4.08; W 3.22 0.85 -4.08; W -3.22 0.85 -4.08; Si 0.00 -5.78 -2.04; Si 0.00 -5.78 2.04; Si 3.21 -3.29 -4.08; Si 3.21 -3.29 4.08; Si -3.21 -3.29 4.08; Si -3.21 -3.29 -4.08; Si 0.00 -0.80 6.11; Si 0.00 -0.80 -6.11; Si 6.42 0.02 0.00; Si -6.42 0.02 0.00; Si 4.82 -1.21 -4.07; Si -4.82 -1.21 4.07; Si 4.82 -1.21 4.07; Si -4.82 -1.21 -4.07; Si -1.61 1.28 6.09; Si 1.61 1.28 6.09; Si 1.61 1.28 -6.09; Si -1.61 1.28 -6.09; Si 0.00 4.99 4.06; Si 0.00 4.99 -4.06; W 1.61 -2.86 -6.10; W -1.61 -2.86 6.10; W -1.61 -2.86 -6.10; W 1.61 -2.86 6.10; Si 3.21 -0.80 -6.11; Si -3.21 -0.80 6.11; Si -3.21 -0.80 -6.11; Si 3.21 -0.80 6.11; W 0.00 3.34 6.09; W 0.00 3.34 -6.09; W -6.42 0.85 4.07; W 6.42 0.85 -4.07; W 6.42 0.85 4.07; W -6.42 0.85 -4.07; W -3.21 3.34 6.10; W 3.21 3.34 -6.10; W -3.21 3.34 -6.10; W 3.21 3.34 6.10; Si 0.00 -4.92 6.08; Si 0.00 -4.92 -6.08; Si -4.82 1.28 6.09; Si 4.82 1.28 -6.09; Si 4.82 1.28 6.09; Si -4.82 1.28 -6.09; W -1.61 -0.36 8.11; W 1.61 -0.36 8.11; W 1.61 -0.37 -8.11; W -1.61 -0.37 -8.11; Si 0.00 1.70 8.12; Si 0.00 1.70 -8.12; Si 0.00 -2.42 8.11; Si 0.00 -2.42 -8.11; Si 6.42 -0.80 -6.10; Si -6.42 -0.80 6.10; Si -6.42 -0.80 -6.10; Si 6.42 -0.80 6.10; Si 3.21 1.70 -8.12; Si -3.21 1.70 8.12; Si 3.21 1.70 8.12; Si -3.21 1.70 -8.12; Si -3.21 -2.42 8.11; Si 3.21 -2.42 8.11; Si -3.21 -2.42 -8.11; Si 3.21 -2.42 -8.11; Si -1.61 3.78 8.10; Si 1.61 3.78 8.10; Si -1.61 3.77 -8.10; Si 1.61 3.78 -8.10; Si -1.60 -4.50 8.13; Si 1.60 -4.50 8.13; Si 1.60 -4.50 -8.13; Si -1.60 -4.50 -8.13; W -4.82 -0.37 8.11; W 4.82 -0.37 8.11; W 4.82 -0.37 -8.11; W -4.82 -0.37 -8.11; W 0.00 5.83 8.11; W 0.00 5.83 -8.11; Si 0.00 0.07 10.12; Si 0.00 0.07 -10.12; Si -1.61 -2.02 10.14; Si 1.61 -2.02 10.14; Si 1.61 -2.02 -10.14; Si -1.61 -2.02 -10.14; W -1.61 2.13 10.13; W 1.61 2.13 -10.13; W 1.61 2.13 10.13; W -1.61 2.13 -10.13; Si -3.21 0.07 10.12; Si 3.21 0.07 10.12; Si -3.21 0.07 -10.12; Si 3.21 0.07 -10.12; W 0.00 -4.07 10.13; W 0.00 -4.07 -10.13; Si 0.00 4.18 10.13; Si 0.00 4.18 -10.14; Si -4.82 -2.02 10.14; Si 4.82 -2.02 10.14; Si -4.82 -2.02 -10.14; Si 4.82 -2.02 -10.14; W -4.82 2.13 10.13; W -4.82 2.13 -10.13; W 4.82 2.13 10.13; W 4.82 2.13 -10.13; Si -6.42 0.07 10.12; Si -6.42 0.07 -10.12; Si 6.42 0.07 10.12; Si 6.42 0.07 -10.12; W 0.00 -1.59 12.14; W 0.00 -1.59 -12.14; Si 1.61 0.47 12.15; Si -1.61 0.47 12.15; Si 1.61 0.47 -12.15; Si -1.61 0.47 -12.15; Si 0.00 2.56 12.15; Si 0.00 2.56 -12.15; W 3.21 -1.59 12.14; W -3.21 -1.59 12.14; W 3.21 -1.59 -12.14; W -3.21 -1.59 -12.14; Si 1.61 -3.64 12.15; Si -1.61 -3.64 12.15; Si 1.61 -3.64 -12.15; Si -1.61 -3.64 -12.15; Si -3.21 2.56 12.15; Si 3.21 2.56 12.15; Si -3.21 2.56 -12.15; Si 3.21 2.56 -12.15; Si -4.82 0.47 12.15; Si 4.82 0.47 12.15; Si -4.82 0.47 -12.15; Si 4.82 0.47 -12.15; W -1.61 4.61 12.14; W 1.61 4.61 -12.14; W 1.61 4.61 12.14; W -1.61 4.61 -12.14; Si 0.00 -5.73 12.15; Si 0.00 -5.73 -12.15; W 0.00 0.90 14.17; Si -1.61 -1.12 14.17; Si 1.61 -1.12 14.17; Si 0.00 -3.25 14.17; W 3.21 0.90 14.17; W -3.21 0.90 14.17; Si -1.61 2.94 14.17; Si 1.61 2.94 14.17; Si 3.21 -3.25 14.17; Si -3.21 -3.25 14.17; Si 4.82 -1.12 14.17; Si -4.82 -1.12 14.17; Si 0.00 5.08 14.17; W -6.42 0.90 14.17; W 6.42 0.90 14.17"}, "run_times": ["relaxations with the learned potential PET-MAD, which propose the guest's sites, 3 runs (81 to 210 atoms): 53 to 332 s each on 16 vCPUs (AMD EPYC).", "r²SCAN relaxation, 13 runs (81 to 210 atoms): 39 to 1,288 s each on 8 vCPUs (AMD EPYC, AMD EPYC 9755, Intel Xeon).", "r²SCAN single point, with a search for lower electronic states, in the DFT code, 4 runs (81 atoms): 181 to 266 s each on 8 vCPUs (AMD EPYC).", "PBEsol stresses of the perfect crystal, for its lattice, in the DFT code (3 atoms): 22 s on 16 vCPUs (AMD EPYC).", "PBEsol single point, with a search for lower electronic states, in the DFT code, 4 runs (81 atoms): 87 to 118 s each on 8 vCPUs (AMD EPYC).", "RPBE stresses of the perfect crystal, for its lattice, in the DFT code (3 atoms): 25 s on 16 vCPUs (AMD EPYC).", "RPBE single point, with a search for lower electronic states, in the DFT code, 4 runs (81 atoms): 89 to 165 s each on 8 vCPUs (AMD EPYC).", "r²SCAN single point, with a search for lower electronic states, in the DFT code, 7 runs (210 atoms): 462 to 1,856 s each on 16 vCPUs (AMD EPYC, AMD EPYC 9R45, Intel Xeon).", "PBEsol single point, with a search for lower electronic states, in the DFT code, 3 runs (210 atoms): 301 to 924 s each on 16 vCPUs (Intel Xeon).", "PBEsol single point, with a search for lower electronic states, in the DFT code, 2 runs (210 atoms): 21 to 28 s each on one H200.", "RPBE single point, with a search for lower electronic states, in the DFT code, 3 runs (210 atoms): 362 to 858 s each on 16 vCPUs (Intel Xeon).", "RPBE single point, with a search for lower electronic states, in the DFT code, 2 runs (210 atoms): 19 to 38 s each on one H200.", "r²SCAN single point, with a search for lower electronic states, in the DFT code (210 atoms): 44 s on one H200.", "r²SCAN relaxation (432 atoms): 20 s on one H100.", "r²SCAN single point, with a search for lower electronic states, in the DFT code, 2 runs (432 atoms): 41 to 51 s each on one H100.", "PBEsol single point, with a search for lower electronic states, in the DFT code, 2 runs (432 atoms): 22 to 29 s each on one H100.", "RPBE single point, with a search for lower electronic states, in the DFT code, 2 runs (432 atoms): 23 to 31 s each on one H100."]}